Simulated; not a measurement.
{"formula": "VWMnCo9", "space_group": "R3m", "property": "magnetocrystalline anisotropy and orbital moments", "method": {"name": "r²SCAN with spin–orbit coupling, in the projected form, by second variation, summed by tetrahedra, without the spins' canting", "program": "dft", "known_error": "On 20 ferromagnetic metals in our tests, given their measured structures and orders, it had the measured easy direction for 16 and the anisotropy constant within a factor of two for 10, but another order can reverse its sign. r²SCAN has no unique form for spins that can tilt. On 60 random magnets with small cells, in the DFT code but with smearing, older PAW data and coarser k-meshes, the spin–orbit part in its multicollinear form, which we trust less, differed from the projected form's by a median of 21%, and had the other sign for 6."}, "notes": ["With so heavy an element, second variation can be a third off a self-consistent result.", "The anisotropy is for 0 K, and includes the dipolar energy. We haven't tested the orbital moments against measurements.", "The remaining notes are on the crystal's structure and ground state.", "r²SCAN puts the magnetic metals Cr, Fe and Co too low in energy beside many of their compounds, so one that has been made can seem unstable, most of all where that element is among its competing phases.", "r²SCAN can give a metal moments that are too large, or that the real one lacks, and can choose the wrong order."], "values": {"anisotropy_constant_MJ_per_m3": -2.06, "anisotropy_energy_meV_per_magnetic_atom": -0.16, "easy_plane_at_right_angles_to": "c", "direction_is_clear_of_the_k_point_error": true, "field_that_turns_it_out_of_the_plane_T": 4.6, "spin_magnetisation_T": 1.12, "orbital_moments_μB": {"spins along c": {"V": -0.026, "W": 0.038, "Mn": 0.014, "Co1": 0.052, "Co2": 0.064, "Co3": 0.065}, "spins along a": {"V": -0.017, "W": 0.033, "Mn": 0.02, "Co1": 0.064, "Co2": 0.064, "Co3": 0.072}}}, "structure": {"cell": {"a": 5.036, "c": 18.652}, "sites": [["V", "3a", 0, 0, 0], ["W", "3a", 0, 0, 0.2149], ["Mn", "3a", 0, 0, 0.7759], ["Co", "9b", 0.1639, 0.8361, 0.5555], ["Co", "9b", 0.1664, 0.8336, 0.3289], ["Co", "9b", 0.1718, 0.8282, 0.1067]], "relaxed_in": "r²SCAN", "starting_structure": "a calculated one, made by putting other elements into a structure from the Materials Project or the Crystallography Open Database and relaxing it with the learned potential PET-OMat"}, "ground_state": {"method": "r²SCAN", "program": "dft", "energy_above_hull_meV_per_atom": 152, "magnetic_order": "ferrimagnetic"}, "notes_on_the_results": {"notes": ["In the calculated order, spins are parallel out to 2.46 Å, and opposed in all of the Co3–V pairs at 2.49 Å and in none of the Co2–Co2 pairs at 2.52 Å. An element's sites are numbered as they come in the structure. The real crystal's pattern can be another.", "Spin–orbit coupling is added to the collinear state by second variation. In r²SCAN the spin moments within atomic spheres are V −1.52, W −0.36, Mn 3.49, Co1 1.30, Co2 1.52, Co3 1.46 μB. The magnetic atoms are taken to be those of V, Mn, Co1, Co2 and Co3.", "The spins lie in the plane at right angles to c. Along c they cost 0.160 meV per magnetic atom more, so K = −2.06 MJ/m³, to within about 0.08 from the k-points and how they are summed.", "In meV per magnetic atom, the energy along a less that along c is made of −0.147 from spin–orbit coupling in second variation with smearing, −0.010 from removing the smearing and −0.002 from the dipolar fields between the atoms (without a sample's shape). Half the change in each element's spin–orbit energy is V +0.001, W −0.065, Mn −0.003, Co −0.063. That splits what two elements cause together equally between them, and would add up to the first part if second order were exact.", "Orbital moments are means over a site's atoms, projected on orthogonalised (Löwdin) atomic orbitals, in second variation, and positive where parallel to the atom's spin.", "As a magnet it has no easy axis, and so no magnetic hardness.", "The dipolar part is summed over the spin density of the run without spin–orbit coupling. It leaves out each atom's field on itself, taking an atom to be all the points that lie nearest to it.", "In its projected form, r²SCAN sees the spin density only along the direction that is being tested, so a tilt of the spins away from that direction has no exchange field. Symmetry lets the spins cant when they lie along some of these directions. The projected form leaves out the energy of that canting, which can exceed the whole anisotropy, and reverse its sign.", "The finest k-mesh has 2,560 points. The directions' energies are summed on it by tetrahedra, which have no smearing but converge more slowly with the k-mesh. The density, the spin and orbital moments and the elements' shares have a Gaussian smearing of 0.1 eV. The PAW data and the cutoff, of 561 eV, are the defaults of the DFT code."]}, "run_times": {"this_property": ["r²SCAN single point (12 atoms, 320 k-points, spin-polarised): 51 s on 4 vCPUs (Intel Xeon).", "NumPy and SciPy, dipolar sum over the spin density: 6 s on 4 vCPUs (Intel Xeon).", "r²SCAN single point with force-theorem magnetic anisotropy, continued from the converged state (12 atoms, 320 k-points, 2,560-point k-mesh for the non-self-consistent bands, spin-polarised): 9.0 min on 4 vCPUs (Intel Xeon).", "Together these used 40 vCPU-minutes."]}}